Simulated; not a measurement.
{"material": "amorphous Si₆₉Mg₂₃B₈ oxynitride with 5% N", "nominal_atomic_percent": {"B": 2.98, "Mg": 8.56, "N": 3.14, "O": 59.66, "Si": 25.67}, "how_its_cells_were_made": "The learned potential PET-MAD-S 1.6 cooled 6 melts of about 99 atoms (starting temperature 3800 to 4300 K) at 110 to 120 K/ps, with its pressure corrected to DFT's, to 45% of their starting temperature, and then to 300 K in a few ps. VASP, in r²SCAN+rVV10 without spin, then relaxed each glass's atoms and volume at 0 K. Springs kept the hot anions from pairing. So fast a quench leaves more disorder than a real glass has, and the composition may really crystallise or unmix.", "cell": "Number 1 of 6. One cell's values scatter about the glass's.", "atoms_in_the_cell": {"B": 3, "Mg": 9, "N": 3, "O": 61, "Si": 26}, "structure": {"method": "A learned potential's quench, last relaxed in r²SCAN+rVV10 by our DFT code.", "cubic_cell_side_angstrom": 10.925, "positions_angstrom": {"B": [[7.86, 9.53, 0.89], [9.49, 5.36, 1.69], [3.37, 3.95, 6.95]], "Mg": [[0.96, 9.88, 2.72], [6.65, 1.41, 0.09], [2.48, 5.74, 5.45], [5.09, 8.53, 4.86], [10.15, 6.61, 5.88], [5.69, 6.08, 6.56], [7.6, 0.69, 5.31], [2.89, 10.36, 5.21], [5.15, 0.3, 6.91]], "N": [[10.5, 1.97, 10.31], [9.8, 0.35, 5.43], [4.71, 4.11, 7.4]], "O": [[9.09, 8.6, 6.02], [8.15, 5.32, 2.0], [2.67, 2.43, 3.3], [3.12, 3.41, 5.71], [6.36, 1.84, 6.36], [3.98, 1.0, 5.25], [10.62, 8.99, 3.85], [1.16, 4.57, 2.78], [7.26, 10.78, 1.24], [1.69, 9.04, 10.31], [6.96, 1.0, 3.45], [6.45, 3.25, 8.77], [3.66, 7.6, 0.28], [8.65, 9.31, 10.72], [4.79, 1.79, 10.82], [0.77, 6.28, 4.7], [1.39, 0.13, 4.25], [1.09, 2.74, 1.08], [4.13, 0.84, 8.41], [5.56, 9.77, 3.48], [4.17, 9.48, 6.52], [6.12, 5.67, 4.44], [7.64, 3.46, 4.01], [4.04, 10.21, 10.6], [6.84, 2.93, 1.63], [9.95, 4.43, 0.76], [3.82, 6.89, 6.37], [7.01, 10.29, 6.61], [0.67, 1.76, 6.27], [8.71, 6.76, 10.0], [7.97, 1.05, 9.73], [4.4, 5.35, 9.91], [7.08, 4.4, 6.38], [2.96, 8.65, 4.34], [10.28, 0.16, 8.31], [2.31, 4.67, 7.49], [4.33, 7.83, 8.7], [4.61, 7.33, 2.95], [1.65, 6.61, 9.27], [5.12, 2.92, 3.81], [7.94, 8.47, 8.31], [6.51, 7.78, 6.14], [8.8, 5.74, 4.91], [6.13, 7.29, 10.55], [5.51, 5.12, 1.95], [8.11, 9.96, 4.04], [0.08, 2.3, 3.61], [10.52, 8.36, 8.98], [10.28, 6.27, 2.3], [7.0, 4.81, 10.69], [2.22, 1.11, 10.26], [10.87, 5.79, 7.45], [1.86, 7.08, 2.44], [0.56, 0.08, 1.26], [6.47, 5.82, 8.5], [2.79, 9.3, 1.87], [1.98, 8.56, 7.66], [3.56, 5.24, 3.94], [0.75, 4.28, 9.65], [9.32, 2.22, 7.69], [7.59, 8.72, 1.93]], "Si": [[4.59, 7.0, 10.07], [9.38, 1.35, 9.15], [3.11, 8.02, 2.89], [1.19, 8.15, 9.05], [6.88, 4.56, 1.36], [9.01, 8.31, 9.51], [3.75, 2.4, 4.53], [9.51, 9.61, 4.76], [0.31, 1.16, 4.76], [3.05, 9.12, 0.25], [0.02, 3.52, 10.84], [6.58, 2.51, 3.24], [10.26, 1.08, 6.97], [7.54, 4.85, 4.85], [1.08, 5.32, 8.43], [0.89, 1.17, 0.2], [7.58, 8.8, 6.76], [3.85, 0.84, 9.96], [4.9, 5.75, 3.32], [7.2, 6.25, 9.92], [6.24, 3.2, 7.13], [5.42, 4.53, 8.94], [6.96, 10.1, 2.84], [0.76, 6.1, 3.11], [1.29, 3.0, 2.75], [3.56, 8.2, 7.31]]}}, "density": {"method": "The volume that VASP's r²SCAN+rVV10 gave after the learned potential's quench.", "known_error": "It was 4% from the measured density (root mean square) in 45 oxide glasses and dense films.", "g_per_cm3": 2.55}, "thermal_conductivity": {"method": "Calculated by the harmonic theory of Allen and Feldman, in r²SCAN+rVV10 without spin, by our plane-wave PAW DFT code. That relaxed the cell's atoms again at its volume, to 0.003 eV/Å, and found its force constants by perturbation theory, at 500 eV and Γ. They were interpolated to 4×4×4 wavevectors, with the long-ranged forces of the Born charges. A mode's diffusivity sums its couplings to the others by the heat flux, and we gave that sum's delta function a Gaussian's standard deviation of 1.5 meV, which is four spacings of the lower half of the modes. The modes have Bose–Einstein statistics, and the structure is frozen at every temperature. Anharmonicity, the long free paths of sound waves, any electrons' heat and a film's interfaces are left out.", "known_error": "It usually reads low, and it failed its check on films. For about 55 bulk oxide glasses at room temperature, it gave a median 0.8 of the measured value, and 0.65 to 1.1 for eight in ten. About a quarter of those were measured as diffusivities, which we multiplied by our own heat capacities. For 19 oxide and nitride films the median was 0.8 too, but that range was 0.5 to 1.6, and it predicted the changes between one laboratory's films no better than assuming none. In–Zn and In–Ga–Zn oxides read 0.45 to 0.75, and no oxide of Hf or Zr could be checked. Other temperatures are nearly unchecked, and the cold values can be much lower still, as Si₃N₄'s was at 100 K.", "at_300_k_w_per_m_k": 0.912, "along_x_y_and_z_at_300_k_w_per_m_k": [0.858, 0.853, 1.02], "by_temperature_w_per_m_k": {"100 K": 0.431, "150 K": 0.616, "200 K": 0.748, "250 K": 0.842, "300 K": 0.912, "400 K": 1.01, "500 K": 1.06, "600 K": 1.1}}, "dielectric_response": {"method": "Perturbation theory in r²SCAN+rVV10 by our DFT code, on a shifted 2×2×2 mesh, with the ions' part from the harmonic modes at Γ. One soft mode can dominate that part in a cell.", "known_error": "These weren't themselves checked against measurements. In 356 oxide cells both constants were a median 2% above those of a method in VASP, whose static constant erred by about 25% against measured oxides. That one was 1.6 to 1.8 times too high for five of nine films with much La or Zr, and only 0.4 to 0.6 of the four highest measured constants, those of Nb₂O₅, SrTa₂O₆, LaLuO₃ and a bismuth borate.", "electronic_dielectric_constant": 2.46, "static_dielectric_constant": 5.81, "mean_born_charges_e": {"B": 2.24, "Mg": 2.04, "N": -1.94, "O": -1.66, "Si": 3.15}}, "run_times": ["r²SCAN+rVV10 relaxation, perturbation theory with a field and Allen–Feldman sums in our DFT code (102 atoms): 382 s on 16 vCPUs (AMD EPYC)."]}